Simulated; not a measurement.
{"formula": "Nb4Fe2N", "space_group": "Fd-3m", "property": "surface energy and work function", "of": {"face": "(1 1 0)", "terminations": ["Fe, with 2 Nb at 0.18 Å beneath it as cut", "Nb3Fe2N, with Fe at 1.35 Å beneath it as cut"]}, "method": {"name": "r²SCAN on a slab", "program": "dft", "known_error": "In our r²SCAN tests on four faces of Fe and Ni, work functions were 0.25 to 1.0 eV too low, and Fe's mean surface energy matched measurement; other magnets' are untested."}, "notes": ["The slab was started in the crystal's magnetic order, and no other was tried at the face.", "The surface stress is rough: in our test on one face of a metal, it went from 0.8 to 1.9 N/m with the mesh and the thickness.", "The moments are sizes, for each element's outermost atoms, however deep those lie. Each is within a sphere whose radius is about 0.4 of its atom's shortest bond, so a change in that bond at the face changes the value by that alone.", "The cut breaks 26.9 Nb–Nb (3.04 to 3.11 Å), 20.7 Nb–Fe (2.52 to 3.05 Å), 6.2 Fe–Fe (2.69 Å) and 6.2 Nb–N (2.18 Å) bonds per nm², for the two new faces together.", "The slab's two sides differ, so its energy and stress are their means, and any pair of numbers is in the order of the terminations.", "The slab is bare and stoichiometric. A learned potential (PET-OMat) chose its cut and starting positions, from which r²SCAN relaxed it, with its middle held. A reconstruction may have been missed, and no other thickness was tried.", "The remaining notes are on the crystal's structure and ground state.", "r²SCAN can give a metal moments that are too large, or that the real one lacks, and can choose the wrong order."], "structure": {"origin_choice": 2, "cell": {"a": 11.687}, "sites": [["Nb", "16c", 0, 0, 0], ["Nb", "48f", 0.4403, 0.125, 0.125], ["Fe", "32e", 0.2065, 0.2065, 0.2065], ["N", "16d", 0.5, 0.5, 0.5]], "relaxed_in": "r²SCAN", "starting_structure": "a calculated one from the Materials Project", "slab": {"atoms": 84, "thickness_A": 12.4, "surface_cell": {"a": 8.26, "b": 11.69, "gamma": 90.0}}}, "values": {"mean_surface_energy_J_per_m2": 2.7, "work_function_eV": [3.85, 3.78], "mean_tensile_surface_stress_averaged_over_directions_N_per_m": 2.6, "outer_atoms_move_out_from_slab_middle_A": [{"Fe": -0.13}, {"Nb": {"least": -0.2, "greatest": 0.09}, "Fe": 0.0, "N": -0.16}], "moment_within_spheres_of_topmost_atoms_μB": [{"Fe": 2.82}, {"Fe": 2.84}], "their_moment_within_spheres_in_the_crystal_μB": [{"Fe": 2.53}, {"Fe": 2.53}]}, "ground_state": {"method": "r²SCAN", "program": "dft", "energy_above_hull_meV_per_atom": 0, "magnetic_order": "ferromagnetic"}, "notes_on_the_results": {"notes": ["Another cut of this face gives 2.69 J/m², as the mean of its two sides."]}, "run_times": {"this_property": ["The learned potential PET-OMat, first guess at the structure, which DFT may not use (28 atoms): 7 s on 4 vCPUs (Intel Xeon).", "The learned potential PET-OMat, screening and relaxations of candidate slabs, 3 runs (at most 96 atoms): from 71 s (1 face) to 3.0 min (4 faces) on 16 vCPUs, summing to 5.6 min.", "r²SCAN relaxation in a fixed cell, 5 runs (spin-polarised, cell with vacuum): from 2.4 min (56 atoms, 25 k-points, 7 steps) to 12 min (84 atoms, 20 k-points, 6 steps) on 16 vCPUs (AMD EPYC), summing to 32 min.", "r²SCAN single point, 8 runs (spin-polarised): from 2.2 min (28 atoms, 490 k-points) to 11 min (84 atoms, 35 k-points, cell with vacuum) on 16 vCPUs, summing to 35 min.", "Together these used 19 vCPU-hours.", "These runs were for 5 cuts of its faces together."]}}